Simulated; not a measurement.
{"formula": "C2H3O7PU", "space_group": "P2_1/c", "property": "phonon spectrum", "method": {"name": "harmonic phonons by finite displacements in r²SCAN+rVV10", "program": "The DFT code for the forces and phonopy 4.13 for the interpolation, with our own scripts for the force constants and sums", "known_error": "In our tests of r²SCAN on insulators without moments, the highest optical frequency at Γ, without any longitudinal shift, was typically 1.3% from the measured one (91 crystals) and the entropy at 298 K 1.2% (62), with nine in ten within about 6 and 4%, but one soft polar mode was 30% too low."}, "notes": ["The force constants are from frozen waves at 8 distinct wavevectors, on a superlattice that is at least 13 Å across.", "The LO–TO splitting is from Born charges and ε∞ found by perturbation theory with r²SCAN.", "The optical frequencies at Γ are without the shift of the longitudinal modes.", "The sums over the modes are given whether or not the crystal survives to each temperature, and leave out anharmonicity and thermal expansion.", "An instability between the calculated wavevectors could be missed, as could a weak one to a uniform strain.", "The Debye temperature is that of a Debye spectrum with the same mean frequency, and can lie far from the usual one, which rests on the sound waves.", "The dispersion's lines are in the reciprocal axes of the conventional cell, and run from Γ up to the wave that doubles the primitive cell. A point with * is interpolated, which is least sure for the lowest branches, and can make a real mode imaginary. At ζ = 0 the longitudinal modes have their shift for that direction. Only the lowest and the highest modes are listed, and … stands for the rest.", "Wavevectors q are in the reciprocal axes of the conventional cell.", "The vibrations are calculated without spin–orbit coupling, which can shift them with such heavy atoms.", "The remaining notes are on the crystal's structure and ground state.", "Where empty 5f levels set the gap, that in r²SCAN+rVV10 can be far narrower than a hybrid functional's, and we haven't tested it against measurement.", "With spin–orbit coupling a gap in r²SCAN+rVV10 is usually too narrow, so it needn't be nearer the real one than the gap without."], "caution": "The crystal's structure or ground state is in some doubt; see the notes after the results.", "values": {"has_imaginary_modes": false, "highest_frequency_cm-1": 3101, "optical_frequencies_at_gamma_cm-1": [29, 35, 45, 57, 62, 71, 75, 75, 76, 79, 81, 89, 95, 97, 98, 110, 118, 121, 123, 124, 128, 134, 135, 136, 139, 139, 141, 146, 149, 169, 173, 174, 176, 183, 186, 189, 196, 196, 199, 203, 204, 224, 228, 231, 236, 239, 241, 243, 247, 248, 249, 252, 254, 259, 261, 264, 264, 288, 288, 297, 300, 309, 313, 319, 321, 337, 338, 344, 348, 374, 376, 408, 427, 444, 446, 480, 482, 521, 524, 525, 534, 567, 571, 574, 580, 583, 585, 590, 591, 690, 691, 704, 706, 810, 811, 812, 814, 857, 858, 861, 865, 867, 868, 869, 872, 928, 929, 930, 932, 938, 941, 946, 964, 965, 965, 983, 984, 994, 998, 1000, 1011, 1011, 1027, 1030, 1033, 1083, 1083, 1108, 1113, 1151, 1153, 1154, 1157, 1220, 1221, 1222, 1222, 1340, 1342, 1350, 1364, 1392, 1393, 1396, 1397, 1481, 1481, 1482, 1483, 1673, 1674, 1700, 1707, 2872, 2872, 2955, 2963, 3039, 3039, 3044, 3045, 3100, 3100, 3100, 3100], "highest_longitudinal_frequency_at_gamma_cm-1": 3101, "frequencies_at_zone_boundary_cm-1": {"q = (0, 0, 1/2)": [17, 17, 24, 24, 33, 33, 60, 60, 72, 72, 76, 76, 82, 82, 91, 91, 99, 99, 114, 114, 118, 118, 126, 126, 134, 134, 136, 136, 142, 142, 153, 153, 167, 167, 174, 174, 186, 186, 194, 194, 197, 197, 203, 203, 226, 226, 234, 234, 240, 240, 247, 247, 249, 249, 250, 250, 260, 260, 264, 264, 288, 288, 299, 299, 311, 311, 320, 320, 337, 337, 346, 346, 375, 375, 419, 419, 445, 445, 481, 481, 522, 522, 533, 533, 572, 572, 578, 578, 585, 585, 592, 592, 691, 691, 705, 705, 811, 811, 813, 813, 858, 858, 863, 863, 868, 868, 870, 870, 929, 929, 931, 931, 940, 940, 965, 965, 968, 968, 984, 984, 997, 997, 1010, 1010, 1028, 1028, 1032, 1032, 1083, 1083, 1113, 1113, 1151, 1151, 1156, 1156, 1220, 1220, 1222, 1222, 1341, 1341, 1365, 1365, 1392, 1392, 1397, 1397, 1481, 1481, 1484, 1484, 1673, 1673, 1708, 1708, 2872, 2872, 2963, 2963, 3039, 3039, 3044, 3044, 3100, 3100, 3100, 3100], "q = (1/2, 0, 0)": [29, 38, 40, 47, 49, 54, 69, 71, 80, 82, 84, 86, 91, 95, 95, 106, 110, 110, 113, 117, 118, 118, 118, 124, 125, 130, 130, 134, 157, 158, 160, 163, 167, 167, 178, 184, 186, 187, 193, 198, 199, 200, 204, 205, 223, 234, 236, 238, 240, 241, 248, 249, 253, 253, 262, 263, 270, 276, 277, 279, 294, 295, 304, 306, 309, 310, 318, 318, 332, 340, 342, 342, 376, 381, 410, 432, 458, 459, 468, 469, 518, 520, 522, 530, 567, 568, 574, 575, 582, 588, 593, 596, 690, 692, 705, 707, 810, 812, 814, 814, 858, 858, 859, 860, 864, 865, 869, 873, 929, 929, 930, 931, 942, 943, 950, 952, 967, 968, 982, 987, 993, 996, 1006, 1009, 1012, 1017, 1019, 1020, 1090, 1091, 1142, 1145, 1151, 1156, 1193, 1200, 1220, 1221, 1223, 1226, 1341, 1344, 1352, 1357, 1389, 1389, 1399, 1399, 1481, 1483, 1483, 1484, 1672, 1672, 1699, 1701, 2872, 2872, 2965, 2965, 3041, 3041, 3041, 3041, 3099, 3099, 3101, 3101], "q = (0, 1/2, 0)": [36, 36, 46, 46, 53, 53, 54, 54, 85, 85, 88, 88, 94, 94, 100, 100, 103, 103, 108, 108, 117, 117, 124, 124, 132, 132, 138, 138, 147, 147, 156, 156, 166, 166, 182, 182, 184, 184, 193, 193, 200, 200, 206, 206, 230, 230, 234, 234, 245, 245, 246, 246, 257, 257, 261, 261, 265, 265, 270, 270, 297, 297, 298, 298, 315, 315, 321, 321, 340, 340, 346, 346, 374, 374, 420, 420, 464, 464, 467, 467, 522, 522, 532, 532, 570, 570, 577, 577, 580, 580, 590, 590, 693, 693, 703, 703, 811, 811, 813, 813, 855, 855, 862, 862, 865, 865, 868, 868, 926, 926, 932, 932, 942, 942, 952, 952, 984, 984, 998, 998, 1004, 1004, 1011, 1011, 1025, 1025, 1029, 1029, 1096, 1096, 1099, 1099, 1153, 1153, 1154, 1154, 1222, 1222, 1223, 1223, 1341, 1341, 1355, 1355, 1393, 1393, 1396, 1396, 1474, 1474, 1485, 1485, 1673, 1673, 1718, 1718, 2871, 2871, 2982, 2982, 3039, 3039, 3043, 3043, 3100, 3100, 3100, 3100], "q = (1/2, 0, 1/2)": [38, 38, 40, 40, 50, 50, 73, 73, 78, 78, 85, 85, 93, 93, 102, 102, 111, 111, 113, 113, 117, 117, 123, 123, 126, 126, 134, 134, 155, 155, 164, 164, 167, 167, 180, 180, 186, 186, 197, 197, 200, 200, 204, 204, 229, 229, 238, 238, 241, 241, 249, 249, 253, 253, 263, 263, 271, 271, 279, 279, 296, 296, 304, 304, 309, 309, 319, 319, 336, 336, 342, 342, 379, 379, 420, 420, 458, 458, 468, 468, 518, 518, 527, 527, 568, 568, 580, 580, 585, 585, 590, 590, 691, 691, 706, 706, 811, 811, 814, 814, 858, 858, 860, 860, 865, 865, 870, 870, 928, 928, 930, 930, 942, 942, 951, 951, 967, 967, 985, 985, 994, 994, 1007, 1007, 1014, 1014, 1020, 1020, 1091, 1091, 1144, 1144, 1153, 1153, 1196, 1196, 1220, 1220, 1224, 1224, 1342, 1342, 1355, 1355, 1389, 1389, 1399, 1399, 1482, 1482, 1484, 1484, 1672, 1672, 1700, 1700, 2872, 2872, 2965, 2965, 3041, 3041, 3041, 3041, 3099, 3099, 3101, 3101], "q = (0, 1/2, 1/2)": [43, 43, 44, 44, 51, 51, 53, 53, 84, 84, 88, 88, 95, 95, 98, 98, 104, 104, 110, 110, 116, 116, 121, 121, 132, 132, 137, 137, 148, 148, 158, 158, 164, 164, 182, 182, 185, 185, 193, 193, 198, 198, 207, 207, 231, 231, 233, 233, 245, 245, 247, 247, 257, 257, 261, 261, 266, 266, 268, 268, 297, 297, 298, 298, 316, 316, 319, 319, 340, 340, 346, 346, 375, 375, 418, 418, 464, 464, 466, 466, 521, 521, 533, 533, 576, 576, 577, 577, 582, 582, 585, 585, 693, 693, 703, 703, 811, 811, 813, 813, 857, 857, 859, 859, 866, 866, 868, 868, 926, 926, 932, 932, 946, 946, 948, 948, 984, 984, 1000, 1000, 1003, 1003, 1010, 1010, 1026, 1026, 1028, 1028, 1097, 1097, 1098, 1098, 1153, 1153, 1154, 1154, 1222, 1222, 1223, 1223, 1342, 1342, 1354, 1354, 1393, 1393, 1396, 1396, 1474, 1474, 1485, 1485, 1673, 1673, 1717, 1717, 2871, 2871, 2981, 2981, 3039, 3039, 3043, 3043, 3100, 3100, 3100, 3100], "q = (1/2, 1/2, 0)": [45, 45, 50, 50, 75, 75, 77, 77, 89, 89, 92, 92, 93, 93, 98, 98, 103, 103, 112, 112, 116, 116, 122, 122, 129, 129, 149, 149, 158, 158, 164, 164, 174, 174, 181, 181, 186, 186, 191, 191, 196, 196, 209, 209, 227, 227, 234, 234, 247, 247, 251, 251, 260, 260, 266, 266, 273, 273, 278, 278, 301, 301, 303, 303, 317, 317, 321, 321, 337, 337, 343, 343, 379, 379, 423, 423, 462, 462, 464, 464, 519, 519, 523, 523, 568, 568, 570, 570, 580, 580, 595, 595, 694, 694, 703, 703, 812, 812, 813, 813, 856, 856, 857, 857, 866, 866, 870, 870, 926, 926, 932, 932, 945, 945, 947, 947, 985, 985, 989, 989, 992, 992, 1009, 1009, 1014, 1014, 1015, 1015, 1123, 1123, 1132, 1132, 1156, 1156, 1164, 1164, 1220, 1220, 1226, 1226, 1342, 1342, 1353, 1353, 1390, 1390, 1400, 1400, 1475, 1475, 1483, 1483, 1672, 1672, 1709, 1709, 2871, 2871, 2975, 2975, 3040, 3040, 3041, 3041, 3099, 3099, 3101, 3101], "q = (1/2, 1/2, 1/2)": [46, 46, 51, 51, 74, 74, 77, 77, 89, 89, 92, 92, 92, 92, 100, 100, 103, 103, 112, 112, 116, 116, 122, 122, 129, 129, 148, 148, 159, 159, 164, 164, 172, 172, 182, 182, 186, 186, 193, 193, 195, 195, 208, 208, 229, 229, 233, 233, 247, 247, 250, 250, 263, 263, 264, 264, 275, 275, 275, 275, 300, 300, 304, 304, 317, 317, 320, 320, 337, 337, 343, 343, 380, 380, 421, 421, 462, 462, 463, 463, 519, 519, 524, 524, 569, 569, 570, 570, 585, 585, 589, 589, 694, 694, 703, 703, 812, 812, 813, 813, 856, 856, 857, 857, 866, 866, 870, 870, 926, 926, 932, 932, 945, 945, 947, 947, 985, 985, 990, 990, 991, 991, 1009, 1009, 1014, 1014, 1015, 1015, 1126, 1126, 1129, 1129, 1158, 1158, 1162, 1162, 1220, 1220, 1226, 1226, 1343, 1343, 1353, 1353, 1390, 1390, 1400, 1400, 1475, 1475, 1483, 1483, 1672, 1672, 1709, 1709, 2871, 2871, 2975, 2975, 3040, 3040, 3041, 3041, 3099, 3099, 3101, 3101]}, "dispersion_cm-1": {"(ζ, 0, 0)": {"ζ = 0": [0, 0, 0, 29, 35, 45, 57, 62, 71, 75, 76, 76, 79, 81, 89, 95, 97, "…", 3045, 3100, 3100, 3100, 3101], "ζ = 1/4*": [25, 26, 34, 36, 55, 55, 68, 71, 77, 77, 82, 83, 89, 89, 94, "…", 3043, 3043, 3099, 3099, 3101, 3101], "ζ = 1/2": [29, 38, 40, 47, 49, 54, 69, 71, 80, 82, 84, 86, 91, 95, 95, "…", 3041, 3041, 3041, 3041, 3099, 3099, 3101, 3101]}, "(0, ζ, 0)": {"ζ = 0": [0, 0, 0, 29, 35, 45, 57, 62, 71, 75, 75, 76, 79, 81, 89, 95, 97, "…", 3045, 3100, 3100, 3100, 3100], "ζ = 1/4*": [16, 26, 40, 44, 49, 56, 60, 65, 67, 70, 80, 81, 86, 88, 92, "…", 3044, 3100, 3100, 3100, 3100], "ζ = 1/2": [36, 36, 46, 46, 53, 53, 54, 54, 85, 85, 88, 88, 94, 94, 100, 100, 103, 103, 108, 108, 117, 117, 124, 124, 132, 132, 138, 138, 147, 147, "…", 2982, 2982, 3039, 3039, 3043, 3043, 3100, 3100, 3100, 3100]}, "(0, 0, ζ)": {"ζ = 0": [0, 0, 0, 29, 35, 45, 57, 62, 71, 75, 76, 76, 79, 83, 89, 95, 97, "…", 3045, 3045, 3100, 3100, 3100, 3100], "ζ = 1/4*": [10, 12, 15, 28, 32, 42, 58, 62, 71, 74, 76, 77, 80, 82, 89, "…", 3045, 3045, 3100, 3100, 3100, 3100], "ζ = 1/2": [17, 17, 24, 24, 33, 33, 60, 60, 72, 72, 76, 76, 82, 82, 91, 91, 99, 99, 114, 114, 118, 118, 126, 126, 134, 134, 136, 136, 142, 142, "…", 2963, 2963, 3039, 3039, 3045, 3045, 3100, 3100, 3100, 3100]}}, "density_of_states": {"bin_width_cm-1": 200, "percent_of_modes": [25, 19, 11, 2, 15, 9, 7, 2, 2, 0, 0, 0, 0, 0, 2, 5]}, "mean_frequency_cm-1": 773, "mean_frequency_by_element_cm-1": {"U": 143, "H": 1642, "C": 894, "P": 612, "O": 479}, "debye_temperature_of_the_mean_frequency_K": 1483, "widest_gap_cm-1": 1145, "branch_groups": [{"branches": 44, "range_cm-1": [0, 210], "kinetic_energy_percent": {"O": 59, "U": 23, "C": 10}}, {"branches": 24, "range_cm-1": [222, 324], "kinetic_energy_percent": {"O": 81}}, {"branches": 4, "range_cm-1": [332, 348], "kinetic_energy_percent": {"O": 67, "P": 13, "H": 10}}, {"branches": 2, "range_cm-1": [373, 381], "kinetic_energy_percent": {"O": 75, "C": 14}}, {"branches": 6, "range_cm-1": [408, 482], "kinetic_energy_percent": {"O": 73, "P": 15}}, {"branches": 4, "range_cm-1": [517, 534], "kinetic_energy_percent": {"O": 56, "C": 16, "H": 15, "P": 12}}, {"branches": 8, "range_cm-1": [566, 604], "kinetic_energy_percent": {"O": 47, "C": 23, "P": 17, "H": 13}}, {"branches": 2, "range_cm-1": [690, 694], "kinetic_energy_percent": {"O": 56, "C": 26, "H": 11}}, {"branches": 2, "range_cm-1": [702, 707], "kinetic_energy_percent": {"O": 55, "C": 29}}, {"branches": 4, "range_cm-1": [810, 815], "kinetic_energy_percent": {"C": 47, "H": 20, "P": 16, "O": 16}}, {"branches": 8, "range_cm-1": [855, 873], "kinetic_energy_percent": {"O": 53, "C": 24, "H": 21}}, {"branches": 20, "range_cm-1": [926, 1039], "kinetic_energy_percent": {"O": 54, "H": 23, "P": 11}}, {"branches": 8, "range_cm-1": [1083, 1200], "kinetic_energy_percent": {"H": 41, "O": 31, "P": 20}}, {"branches": 4, "range_cm-1": [1220, 1227], "kinetic_energy_percent": {"H": 51, "C": 32, "O": 15}}, {"branches": 2, "range_cm-1": [1340, 1344], "kinetic_energy_percent": {"H": 40, "C": 35, "O": 26}}, {"branches": 2, "range_cm-1": [1350, 1370], "kinetic_energy_percent": {"H": 42, "C": 32, "O": 25}}, {"branches": 4, "range_cm-1": [1389, 1400], "kinetic_energy_percent": {"H": 91}}, {"branches": 4, "range_cm-1": [1474, 1487], "kinetic_energy_percent": {"H": 45, "C": 43, "O": 12}}, {"branches": 2, "range_cm-1": [1672, 1674], "kinetic_energy_percent": {"C": 57, "O": 23, "H": 20}}, {"branches": 2, "range_cm-1": [1699, 1726], "kinetic_energy_percent": {"C": 65, "O": 32}}, {"branches": 2, "range_cm-1": [2871, 2872], "kinetic_energy_percent": {"H": 92}}, {"branches": 2, "range_cm-1": [2955, 2992], "kinetic_energy_percent": {"H": 94}}, {"branches": 4, "range_cm-1": [3039, 3045], "kinetic_energy_percent": {"H": 95}}, {"branches": 4, "range_cm-1": [3099, 3101], "kinetic_energy_percent": {"H": 91}}], "zero_point_energy_meV_per_atom": 143.8, "vibrational_free_energy_meV_per_atom": {"50 K": 143, "100 K": 142, "200 K": 134, "298 K": 120, "600 K": 54, "1000 K": -80}, "vibrational_entropy_J_per_K_mol_atoms": {"50 K": 1.6, "100 K": 4.8, "200 K": 10.6, "298 K": 15.4, "600 K": 26.7, "1000 K": 37.0}, "isochoric_heat_capacity_J_per_K_mol_atoms": {"50 K": 2.9, "100 K": 6.4, "200 K": 10.6, "298 K": 13.4, "600 K": 18.7, "1000 K": 21.6}, "isochoric_specific_heat_at_298_K_J_per_g_K": 0.46, "mean_on_site_force_constant_N_per_m": {"U": 773, "H": 217, "C": 834, "P": 925, "O": 366}, "rms_displacement_along_one_axis_at_298_K_Å": {"U": 0.092, "H": 0.192, "C": 0.121, "P": 0.09, "O": 0.131}, "rms_displacement_along_one_axis_at_0_K_Å": {"U": 0.031, "H": 0.137, "C": 0.062, "P": 0.042, "O": 0.067}, "rms_displacement_by_axis_at_298_K_Å": {"U": {"a": 0.073, "b": 0.077, "c": 0.118}, "H": {"a": 0.206, "b": 0.186, "c": 0.176}, "C": {"a": 0.132, "b": 0.111, "c": 0.114}, "P": {"a": 0.071, "b": 0.078, "c": 0.111}, "O": {"a": 0.132, "b": 0.121, "c": 0.134}}}, "structure": {"cell": {"a": 6.679, "b": 7.118, "c": 13.97, "beta": 103.78}, "sites": [["U", "4e", 0.1452, 0.1681, 0.2375], ["H", "4e", 0.1077, 0.6228, 0.0441], ["H", "4e", 0.3433, 0.4967, 0.0683], ["H", "4e", 0.5007, 0.6293, 0.4422], ["C", "4e", 0.2717, 0.6294, 0.0812], ["C", "4e", 0.3658, 0.7084, 0.539], ["P", "4e", 0.2924, 0.6674, 0.2105], ["O", "4e", 0.0535, 0.2036, 0.1092], ["O", "4e", 0.1552, 0.6651, 0.7247], ["O", "4e", 0.1877, 0.5017, 0.2508], ["O", "4e", 0.2258, 0.1392, 0.3668], ["O", "4e", 0.379, 0.5533, 0.5787], ["O", "4e", 0.4301, 0.7547, 0.9599], ["O", "4e", 0.4846, 0.1957, 0.2362]], "relaxed_in": "r²SCAN+rVV10", "starting_structure": "a measured one from the Crystallography Open Database"}, "ground_state": {"method": "r²SCAN+rVV10", "program": "dft", "energy_above_hull_meV_per_atom": 128, "magnetic_order": "none"}, "notes_on_the_results": {"notes": ["The zone's boundary is listed only where a wave doubles the cell. The softest mode there has 64% of its kinetic energy on U and 25% on O.", "The remaining notes are on the crystal's structure and ground state.", "The ground state's band edges weren't searched for again with spin–orbit coupling, so its gap with that may be too wide."]}, "run_times": {"this_property": ["r²SCAN+rVV10 single point, 384 runs: from 33 s (56 atoms, 64 k-points) to 5.0 min (112 atoms, 32 k-points) on 16 vCPUs, summing to 13 h.", "r²SCAN DFPT permittivity and Born charges with their ground state (56 atoms, 24 k-points, 32-point k-mesh for the field's response in a reduced basis): 11 min on 16 vCPUs (Intel Xeon).", "phonopy, phonon spectrum and thermal properties from given force constants (56 atoms): 21 s on 4 vCPUs (AMD EPYC).", "phonopy, phonon density of states from given force constants (56 atoms): 6 s on 4 vCPUs (AMD EPYC).", "phonopy, phonon dispersion from given force constants (56 atoms): 2 s on 4 vCPUs (AMD EPYC).", "Together these used 212 vCPU-hours."]}}